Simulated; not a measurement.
{"property": "capture of carriers at a defect's level", "host": "monoclinic HfO₂", "formula": "HfO2", "space_group": "P2_1/c", "defect": "C on a site of O next to a vacancy of O", "symbol": "C_O–v_O", "level": "(+3/+2)", "lies_on": "site 2 of O's 2 kinds (3 Hf at a mean 2.08 Å in the crystal) and site 2 of O's 2 kinds (3 Hf at a mean 2.08 Å in the crystal)", "method": "Every value is calculated by DFT, and not measured, in our plane-wave PAW DFT code. Each is under its method's name: the screened hybrid HSE06; DD-r²SCAN, which is r²SCAN with a share of 1/ε∞ = 0.22 of unscreened exact exchange; the middle-range hybrid HISS; or plain r²SCAN, whose gap is too narrow. The cell has 144 sites, on r²SCAN's lattice, with one mean-value k-point and smooth cutoffs centred on 510 eV (HSE06 and HISS) and 540 eV (DD-r²SCAN and r²SCAN). Each charge's start came from a search of many sites, shapes and spins in r²SCAN and HSE06, on an earlier build. HSE06 relaxed those starts. To find two states that a downhill path joins, one charge's structure is then given the other charge and relaxed. Each method relaxed both states at those spins, and followed each along the line through the minima, with closed shells kept unpolarised. Lower electronic states were searched for at both minima's structures, and not at the other points. The points take a looser SCF tolerance than the default, which moved a test's energy by under 0.2 meV. Where the carrier leaves its orbital on the defect, the difference of the two curves is extended as a straight line. Levels have Kumagai and Oba's correction (Phys. Rev. B 89, 195205), and count from that method's own band edges. The ions beyond the cell are added, as a second vibration that a point charge displaces, to the relaxation energies, Huang–Rhys factors, light, barriers and cross-sections. Cross-sections follow Alkauskas, Yan and Van de Walle (Phys. Rev. B 90, 075202), on each method's anharmonic curves. All take HSE06's electron–phonon coupling with the bands within 26 meV of the edge, uncorrected for the cell's charge, and a point charge's Sommerfeld factor at HSE06's harmonic mean mass. That analysis is by our own code. There is no spin–orbit coupling, dispersion term, vibrational entropy or narrowing of the gap by vibrations.", "lab_check": {"result": "This kind missed most of the marks that were set before it was compared with measurements. Only its levels passed. The figures are HSE06's, mostly for Si, Ge and GaN, and no gate oxide or silicon nitride was checked.", "levels": "Passed in HSE06 and DD-r²SCAN, and missed in the other two. 55 of 57 were found, and missed by 0.13 eV on average (10% of the gap), and by up to 0.67. DD-r²SCAN's missed by 0.13, HISS's by 0.18 and r²SCAN's by 0.28. Differences within a host missed by 0.14 eV, which is 90% of their mean size, though those over 0.2 eV had the right sign in 93% of pairs. The only three in oxides (Ga₂O₃ and ZnO) were all about 0.4 eV too shallow (34 to 71% of their depth). HSE06's gaps of GaN and AlN are 8% too narrow, and the other hybrids' 5 to 16% too wide. Oxides' gaps may be further off.", "relaxation_energies": "Missed. 20 were too large by 0.17 eV on average (53% of the measured mean), as an offset and not a factor, and the other hybrids' were larger still. In GaN about 0.07 eV of that comes from how the measured ones are defined. Changes within a host were good to 28%, and those over 0.1 eV had the right sign in 96% of pairs. Ten phonon energies were 37% too low, largely as they leave out the ions beyond the cell.", "light": "Missed. All 16 energies were too low, by 0.45 eV on average (17%; DD-r²SCAN's missed by 12% and HISS's by 11%) and by up to 1.3 in ZnO, though changes over 0.2 eV within a host all had the right sign. Ten widths in GaN were within 11% on average, but their order was unreliable.", "cross_sections": "Missed badly. 30 of 44 got a value. The 16 that release under three times their relaxation energy were off by a median factor of 10, and by up to 10⁵. The other 14 were off by a median factor of about 6,000, and by up to 10¹⁰ or more, nearly all too low, as were all 7 at attractive centres.", "barriers": "Missed. The cross-sections' own had a value for only 11, which missed by 0.02 eV on average, or as much as their size. Of the 16 classical barriers on the curves, 8 were under 0.1 eV, and the rest were 0.12 to 2.3 eV. So a high barrier or a small cross-section here doesn't show that the real capture is slow."}, "known_error": "A random sample, of 69 levels of 25 defects, was repeated in HSE06 in a cell about twice as large, at one k-point. In gaps over 2 eV the levels moved by 0.3% of the gap on average, the relaxation energies by 1.5% of their mean and the barriers by 5% of theirs. In narrower gaps those were 1.3%, 7% and 27%, the last mostly in a few cases. Cross-sections typically moved under twofold, but at worst by over 10⁵ (in Ge). By the later, fuller set of those repeats, about one in nine distances between the minima, and one in seven Huang–Rhys factors, moved by 10% or more. Searching 26 crossings in all coordinates changed their barriers by about 20% of their mean, and lowered 5 by over 0.1 eV. In a small cell, VASP's HSE06 repeated 172 sums of the two relaxation energies to 0.3% of their mean in the wider gaps, and to 0.5% in the narrower. In one more it ended in another electronic state, and was 55% higher. A barrier that rests on an extended curve is rough. Searching 61 defects again, with three times the random moves, found a lower state at 7 of their 183 stable charges (4%).", "definitions": "Q is the mass-weighted distance along the straight line from the higher charge's minimum (x = 0) to the lower's (x = 1). A charge's relaxation energy is its energy at the other's structure above its own minimum. Its phonon energy is from the cell's curvature along Q about that minimum, and its Huang–Rhys factor counts the phonons in its relaxation. A barrier on the curves is the least classical energy at which the two states meet, with the carrier at its band's edge. Tunnelling or a crossing off the line can make a real activation energy far lower, and a repulsive centre's field adds to it. Marcus's is (released − λ)²/4λ, for the mean relaxation energy λ, where the two are within twofold. A capture is inverted if it releases more than the final charge's relaxation energy. Light's energies are vertical ones, between the level and that band's edge. They're given where they lie in the gap and both charges keep the carrier on the defect, and don't show that it glows. A width is at half height, for a Gaussian. It takes one vibration along the line for all those in the cell, and so is narrower than they would give wherever soft and stiff ones both take part. A cross-section is for direct capture by many phonons alone, into one final structure, and is the coefficient over √(3kT/m), with the density-of-states mass. It leaves out capture through excited or hydrogen-like states, other vibrations, Auger capture and light, so a real one can be far larger. The carrier is taken to be in its band, though many oxides trap holes by themselves. A host's atom between the sites, with an empty site beside it, has sometimes just swung aside by about 1 Å, with its bonds whole. A small v is a vacancy.", "notes_with_values_in_HSE06_unless_they_name_another_method": ["In this host HSE06 traps a hole with no defect, about 0.11 eV from its band's edge. So a defect binds one only by as much as its level is deeper than that.", "Some of these results are doubtful; see the notes after them."], "band_gap_eV": {"HSE06": 5.72, "DD-r²SCAN": 6.58, "HISS": 6.58, "r²SCAN": 4.59}, "level_above_valence_band_eV": {"HSE06": 2.87, "DD-r²SCAN": 3.42, "HISS": 3.58, "r²SCAN": 2.12}, "distance_between_the_minima_u½Å": {"HSE06": 3.72, "DD-r²SCAN": 3.69, "HISS": 3.74, "r²SCAN": 3.62}, "longest_move_of_an_atom_Å": {"HSE06": 0.21, "DD-r²SCAN": 0.2, "HISS": 0.21, "r²SCAN": 0.2}, "part_of_each_relaxation_energy_from_ions_beyond_the_cell_eV": 0.28, "states": [{"charge": 3, "net_spin_μB": 1, "structure_in_HSE06": "One C lies between the sites, with 1 O at 1.42 Å and 2 Hf at 2.21 to 2.29 Å. A 3-fold site of O is empty, 2.36 Å from the C. A 3-fold site of O is empty, 1.06 Å from the C. The two empty sites are 2.83 Å apart.", "relaxation_energy_eV": {"HSE06": 1.29, "DD-r²SCAN": 1.33, "HISS": 1.38, "r²SCAN": 1.23}, "phonon_energy_meV": {"HSE06": 25, "DD-r²SCAN": 26, "HISS": 26, "r²SCAN": 25}, "Huang_Rhys_factor": {"HSE06": 44.0, "DD-r²SCAN": 44.0, "HISS": 46.0, "r²SCAN": 41.0}}, {"charge": 2, "net_spin_μB": 0, "structure_in_HSE06": "One C lies between the sites, with 1 O at 1.58 Å and 3 Hf at 2.23 to 2.51 Å. A 3-fold site of O is empty, 2.29 Å from the C. A 3-fold site of O is empty, 1.18 Å from the C. The two empty sites are 2.83 Å apart.", "relaxation_energy_eV": {"HSE06": 1.09, "DD-r²SCAN": 1.11, "HISS": 1.14, "r²SCAN": 1.04}, "phonon_energy_meV": {"HSE06": 24, "DD-r²SCAN": 24, "HISS": 24, "r²SCAN": 23}, "Huang_Rhys_factor": {"HSE06": 37.0, "DD-r²SCAN": 38.0, "HISS": 39.0, "r²SCAN": 36.0}}], "electron_capture": {"reaction": "C_O–v_O(+3) + e⁻ → C_O–v_O(+2)", "centre": "attractive", "energy_released_eV": {"HSE06": 2.85, "DD-r²SCAN": 3.16, "HISS": 3.0, "r²SCAN": 2.47}, "Marcus's_barrier_eV": {"HSE06": 0.58, "DD-r²SCAN": 0.77, "HISS": 0.6, "r²SCAN": 0.4}, "emitted_light_eV": {"HSE06": 1.76, "DD-r²SCAN": 2.05, "HISS": 1.86, "r²SCAN": 1.43}, "its_width_at_0_K_eV": {"HSE06": 0.46, "DD-r²SCAN": 0.46, "HISS": 0.46, "r²SCAN": 0.45}, "absorbed_light_that_frees_the_carrier_eV": {"HSE06": 4.14, "DD-r²SCAN": 4.49, "HISS": 4.37, "r²SCAN": 3.69}, "doubts_on_the_cross_section": "With the coupling at C_O–v_O(+3) instead, HSE06 gives 4.6e-23 cm². An attractive centre often captures much faster through its hydrogen-like states.", "direct_multiphonon_cross_section_at_300_K_cm²": {"HSE06": 7.9e-22, "DD-r²SCAN": 2.8e-24, "HISS": 1.9e-22, "r²SCAN": 2.6e-19}, "its_range_among_the_hybrids_in_decades": 2.5, "in_HSE06": {"coupling_eV_per_u½Å": 0.02, "coupling_taken_at": "C_O–v_O(+2)", "Sommerfeld_factor_at_300_K": 31.0, "coefficient_at_300_K_cm³_per_s": 7.4e-15, "cross_section_cm²": {"150 K": 1.3e-22, "450 K": 6.8e-21}, "its_activation_energy_near_300_K_eV": 0.11}}, "hole_capture": {"reaction": "C_O–v_O(+2) + h⁺ → C_O–v_O(+3)", "centre": "repulsive", "energy_released_eV": {"HSE06": 2.87, "DD-r²SCAN": 3.42, "HISS": 3.58, "r²SCAN": 2.12}, "barrier_rests_on_an_extended_curve_in": "HSE06, DD-r²SCAN and HISS", "Marcus's_barrier_eV": {"HSE06": 0.6, "DD-r²SCAN": 0.99, "HISS": 1.07, "r²SCAN": 0.22}, "emitted_light_eV": {"HSE06": 1.58, "DD-r²SCAN": 2.09, "HISS": 2.2, "r²SCAN": 0.89}, "its_width_at_0_K_eV": {"HSE06": 0.52, "DD-r²SCAN": 0.53, "HISS": 0.54, "r²SCAN": 0.51}, "absorbed_light_that_frees_the_carrier_eV": {"HSE06": 3.96, "DD-r²SCAN": 4.53, "HISS": 4.72, "r²SCAN": 3.15}, "doubts_on_the_cross_section": "The coupling along the line is very weak, as it is where symmetry forbids it, so other vibrations, or a band just past the edge, may carry the capture. A point charge overstates the repulsion of so heavy or weakly screened a carrier.", "direct_multiphonon_cross_section_at_300_K_cm²": {"HSE06": "under 1e-24", "DD-r²SCAN": "under 1e-24", "HISS": "under 1e-24", "r²SCAN": "under 1e-24"}, "in_HSE06": {"coupling_eV_per_u½Å": 0.0008, "coupling_taken_at": "C_O–v_O(+2)", "Sommerfeld_factor_at_300_K": 6.9e-06}}, "agreement_between_methods": {"the_level_lies": {"in the gap's upper half": "HSE06, DD-r²SCAN and HISS", "in the gap's lower half": "r²SCAN"}, "the_lower_barrier_on_the_curves_is": {"the hole's": "HSE06, DD-r²SCAN, HISS and r²SCAN"}, "the_electron's_capture_is": {"inverted": "HSE06, DD-r²SCAN, HISS and r²SCAN"}, "the_hole's_capture_is": {"inverted": "HSE06, DD-r²SCAN, HISS and r²SCAN"}, "range_of_λ_among_the_hybrids_as_percent_of_its_mean": 6}, "atoms_in_HSE06": {"orbital_that_takes_the_carrier": "By Löwdin's projections at x = 0.5 and one k-point, which can make like atoms differ, it has 56% on C1 (mostly p), 8% on Hf2 (mostly d), 7% on Hf6 (mostly d), 6% on O1 (mostly p) and 5% on Hf1 (mostly d), and 1% on the half of the atoms that is furthest from the defect.", "bonds_and_near_distances_that_change_most_Å_from_+3_to_+2": ["Hf6–C1 2.866 → 2.510", "Hf1–Hf2 4.117 → 3.953", "O1–C1 1.424 → 1.575", "O10–Hf6 2.132 → 2.269", "Hf6–O9 2.169 → 2.287", "Hf7–O1 2.260 → 2.143", "Hf6–O1 2.195 → 2.103", "Hf2–Hf4 4.343 → 4.288", "Hf3–Hf2 3.502 → 3.470"], "columns": "atom | place at x = 0, in Å from the defect's middle | move to x = 1, in Å | moments at x = 0 and 1, in μB | Bader charges likewise", "nearest_atoms": ["C1 | -0.20 -0.66 0.35 | -0.15 0.12 0.08 | 0.57 0.00 | -0.56 -1.10", "O1 | -0.35 -1.41 1.55 | 0.02 -0.13 0.10 | 0.11 0.00 | -1.29 -1.22", "Hf1 | -1.44 -2.56 0.01 | 0.03 0.07 0.03 | 0.04 0.00 | 2.65 2.63", "Hf2 | 1.76 0.00 -0.41 | -0.09 -0.04 0.06 | 0.09 0.00 | 2.62 2.61", "Hf3 | -0.96 -0.25 -2.60 | 0.00 0.01 0.00 | 0.01 0.00 | 2.76 2.75", "Hf4 | -1.54 2.79 0.01 | 0.00 -0.01 0.01 | 0.01 0.00 | 2.73 2.73", "O2 | 2.46 1.19 1.18 | -0.01 -0.01 0.01 | 0.00 0.00 | -1.42 -1.42", "Hf5 | 1.15 2.35 2.35 | 0.01 0.01 0.00 | 0.00 0.00 | 2.75 2.74", "O3 | 0.70 0.83 -1.99 | -0.02 0.00 0.01 | 0.00 0.00 | -1.39 -1.39", "O4 | -0.57 3.28 1.78 | 0.00 0.00 0.01 | 0.00 0.00 | -1.38 -1.38", "O5 | -2.36 -1.44 -1.59 | 0.00 0.01 -0.01 | 0.01 0.00 | -1.41 -1.41", "O6 | 0.27 -1.75 -3.19 | -0.01 -0.01 0.00 | 0.00 0.00 | -1.38 -1.38", "O7 | -0.14 4.05 -0.72 | 0.01 -0.01 0.00 | 0.00 0.00 | -1.36 -1.37", "O8 | 2.32 -1.41 1.01 | 0.01 -0.02 0.02 | 0.01 0.00 | -1.39 -1.39", "Hf6 | -1.82 -0.22 2.67 | 0.10 0.01 -0.17 | 0.03 0.00 | 2.79 2.73", "Hf7 | 1.20 -2.92 2.18 | 0.00 -0.02 0.01 | 0.02 0.00 | 2.77 2.77", "O9 | -3.34 -1.42 3.64 | 0.02 0.01 -0.03 | 0.00 0.00 | -1.41 -1.41", "O10 | -2.87 1.21 3.86 | 0.00 0.02 -0.02 | 0.00 0.00 | -1.40 -1.40"]}, "curves_in_HSE06": {"columns": "x | Q in u½Å | the cell's energy in eV above its own minimum, of C_O–v_O(+3) | of C_O–v_O(+2). Brackets mark a point that the curve leaves out, as one charge's electrons are changing their state there or before it, and a dash one that wasn't obtained.", "points": ["-1.58 | -5.89 | 2.598 | (4.855)", "-1.16 | -4.32 | 1.400 | 3.424", "-0.76 | -2.84 | 0.602 | 2.319", "-0.37 | -1.38 | 0.142 | 1.450", "0.00 | 0.00 | 0.000 | 0.803", "0.25 | 0.93 | 0.063 | 0.466", "0.50 | 1.86 | 0.253 | 0.214", "0.75 | 2.79 | 0.567 | 0.055", "1.00 | 3.72 | 1.004 | 0.000", "1.40 | 5.21 | 1.941 | 0.158", "1.77 | 6.59 | (2.974) | 0.627", "2.12 | 7.90 | – | 1.435", "2.46 | 9.16 | – | 2.645"]}, "host_crystal": {"primitive_cell_Å": ["5.1136 0.0000 -0.0068", "0.0000 5.1816 0.0000", "-0.8647 0.0000 5.2237"], "supercell_matrix": [[-1, 2, -1], [1, 2, 1], [2, -1, -1]], "nearest_image_Å": 12.4, "means_over_directions_in_r²SCAN": {"optical_permittivity": 4.55, "static_permittivity": 17.6, "mean_longitudinal_optical_phonon_meV": 83}, "masses_of_one_band_and_valley_in_HSE06": {"electron": {"density_of_states": 1.6, "harmonic_mean": 1.3}, "hole": {"density_of_states": 3.1, "harmonic_mean": 2.7}}}, "notes_on_the_results": {"notes_with_values_in_HSE06_unless_they_name_another_method": ["In C_O–v_O(+3), C has left its site.", "C_O–v_O(+3) is never the lowest charge (a negative U), by at least 0.05 eV: +4 and 0 are equal at 2.49 eV from the valence band's edge, though their lowest states and its own aren't all on one kind of site.", "This C_O–v_O(+2) lies 0.17 eV above the lowest that was found at that charge, which lies on site 1 of O's 2 kinds (4 Hf at a mean 2.20 Å in the crystal) and site 2 of O's 2 kinds (3 Hf at a mean 2.08 Å in the crystal). The level between the two charges' lowest states, which needs a change of site, is at 2.70 eV from the valence band's edge.", "In C_O–v_O(+2), C has left its site.", "C_O–v_O(+2) is never the lowest charge (a negative U), by at least 0.26 eV: +4 and 0 are equal at 2.49 eV from the valence band's edge."]}, "run_times": ["HSE06 relaxation and search for lower electronic states in our DFT code, 4 runs (143 atoms): 32 to 40 s each on one H100.", "HSE06 in our DFT code: both charges' relaxations, the points of both curves, and the searches for lower electronic states (143 atoms): 250 s on one H100.", "HSE06 relaxation of the perfect supercell, and band edges in the primitive cell, in our DFT code (144 atoms): 19 s on one H200.", "HSE06 electron–phonon couplings with the band edges in our DFT code (143 atoms): 164 s on one H100.", "DD-r²SCAN in our DFT code: both charges' relaxations, the points of both curves, and the searches for lower electronic states (143 atoms): 285 s on one H100.", "DD-r²SCAN relaxation of the perfect supercell, and band edges in the primitive cell, in our DFT code (144 atoms): 17 s on one H200.", "HISS in our DFT code: both charges' relaxations, the points of both curves, and the searches for lower electronic states (143 atoms): 287 s on one H100.", "HISS relaxation of the perfect supercell, and band edges in the primitive cell, in our DFT code (144 atoms): 49 s on one H200.", "r²SCAN in our DFT code: both charges' relaxations, the points of both curves, and the searches for lower electronic states (143 atoms): 1,423 s on 32 vCPUs (AMD EPYC 9755).", "r²SCAN relaxation of the perfect supercell, and band edges in the primitive cell, in our DFT code (144 atoms): 20 s on 32 vCPUs (AMD EPYC)."]}